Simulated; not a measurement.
{"material": "amorphous SiO₂/largely crystalline HfO₂ with an oxide layer of 50% In and 50% La, at 10.9×10¹⁴ cations/cm²", "family": "thinner and thicker dipole layers between amorphous silica and largely crystalline hafnia", "design": {"dopant": "In", "codopant": "La", "share": 50, "cations": 12}, "added_cations_1e14_per_cm2": {"In": 5.44, "La": 5.44}, "method": "Learned potentials made this structure. NEP89 quenched the two films, and PET-MAD relaxed them, and then, with every mass set to 25 u, melted the middle of the stack at 5000 K, held it at 3200 K for 4.5 ps, cooled it to 1400 K in 9 ps and then to 100 K, and relaxed it. r²SCAN at 500 eV (PAW, Γ point, dipole correction) then relaxed it for up to 12 steps, towards 0.12 eV/Å. Atoms tagged 0 stayed where the potentials put them, and those tagged 2 moved as one body. The undoped stacks' and crystalline oxides' values were calculated beforehand in the DFT code, with the same PAW files. A threshold shift is the vacuum step of a blank, which is the same stack with a layer of HfO₂, less this stack's. The blank's layer has as many cations as this one. What HSE06 adds to the blank is taken from a blank with eight. No cell was tested for whether bonds still join the silica to the hafnia.", "check_against_measurements": "At this dose the method failed its check. With La, Al and Y, mean shifts from the blank were 0.37 V off, where predicting no shift gives 0.29, though the three came out in the measured order. From the stack with no layer, which wasn't the check's zero, they were 0.20 V off. The measured values were interpolated or scaled from other doses, and the other elements and quantities are unchecked at this one. No measured shift was compared for In. Measured with La alone, in other stacks: −55 mV for each 10¹⁴/cm² (Suarez-Segovia et al., IEEE Electron Device Letters), and −0.35 V from a cap of unknown dose (Sato et al., VLSI Symposium 2008).", "limits": "There is no silicon channel, gate metal or fixed charge, and the layer was put at the interface by hand. The potentials have no explicit long-range electrostatics. PET-MAD's energies favour large dipoles more than r²SCAN's do, so it probably exaggerates differences between layers. The slab's free faces can set its gap. The melt's height is fixed by an assumed volume for each oxide, which the added thickness mostly repeats.", "note": "This is one small glass. Its step scatters from glass to glass by 0.6 to 1.2 V, depending on the layer, so only the mean of many is a prediction. A state's shares are as the DFT code divides it among the atoms, and another division would give other shares.", "zero_of_the_shifts": "The blank only adds HfO₂ to HfO₂, which should shift nothing, yet its vacuum step lies 0.41 ± 0.05 V from that of the stack with no layer, for an unknown cause. So the zero of these shifts is unsure by about that much, and those from the blank were mostly more negative than the measured ones.", "threshold_shift_of_all_cells_V": {"mean": -0.712, "standard_error": 0.066, "cells": 126, "mean_from_the_stack_with_no_layer": -0.309}, "r2SCAN": {"vacuum_step_hafnia_less_silica_eV": 0.693, "slab_gap_eV": 2.828, "highest_filled_state_shares": {"O": 0.95, "Si": 0.0, "Hf": 0.05, "In": 0.0, "La": 0.0}, "lowest_empty_state_shares": {"O": 0.59, "Si": 0.04, "Hf": 0.01, "In": 0.28, "La": 0.08}, "threshold_shift_V": -1.839, "largest_force_left_eV_per_angstrom": 0.751, "dopants": {"In": {"effective_coordination_number": 4.55, "oxygen_bond_angstrom": 2.119, "share_of_its_oxygens_on_Si": 0.24, "share_of_its_oxygens_on_Hf": 0.33}, "La": {"effective_coordination_number": 4.74, "oxygen_bond_angstrom": 2.386, "share_of_its_oxygens_on_Si": 0.09, "share_of_its_oxygens_on_Hf": 0.5}}, "Si_O_Si_bridges": 44, "oxygens_on_one_Si": 7, "O_O_bonds": 0}, "structure_from_the_learned_potentials": {"cell_angstrom": [10.5, 10.5, 30.0], "elements": "O Si Si O O Si Si O O Si O O Si O O O O O Si O O O O O O O O O Si O O Si O O O Si Si O O O Si O O O Si O O Si O O Si Si Si O Si O O O O Si O O Si Si Si O Si Si O O O O O O Hf O Hf Hf O O O O Hf Hf O Hf O O O O O O Hf Hf O O Hf Hf O O Hf O O Hf Hf O O O O Hf Hf O O Hf O O Hf O O O O O Hf O O Hf O Hf O Hf O O O O Hf O O O Hf O O O O Hf O O O O In La O O In O In O La O La O O In O O La O In O La O La O In O", "tags": "011101000001011010001111010101010000000011110111101000111001010111011001112211222121221112221211221122122221111211211122121212111222221211221121111111111111111111111111111111", "positions_angstrom": [[0.079, 10.281, 7.394], [8.714, 3.792, 11.195], [6.663, 5.724, 10.456], [1.111, 3.752, 9.58], [1.404, 2.57, 7.19], [6.904, 3.408, 8.835], [5.028, 10.358, 6.758], [2.867, 2.865, 5.08], [10.083, 4.404, 7.414], [9.795, 4.608, 5.802], [2.537, 8.238, 8.162], [8.378, 3.523, 9.56], [1.362, 2.436, 5.569], [8.748, 8.353, 11.743], [4.661, 0.369, 10.793], [9.0, 10.304, 5.235], [7.528, 6.984, 9.932], [5.268, 10.115, 8.338], [1.043, 3.939, 7.99], [8.203, 4.44, 5.451], [8.697, 9.168, 9.002], [5.366, 6.26, 11.323], [0.962, 1.935, 11.411], [0.626, 8.717, 10.047], [4.459, 1.349, 6.455], [9.927, 0.058, 12.276], [0.972, 0.906, 5.178], [4.372, 8.285, 10.064], [0.024, 10.211, 5.757], [0.707, 8.284, 12.884], [4.045, 9.175, 6.225], [4.744, 2.006, 10.666], [6.815, 3.069, 7.234], [0.403, 8.743, 5.235], [2.076, 5.134, 7.595], [9.358, 0.05, 8.446], [3.682, 5.298, 7.817], [0.218, 3.483, 5.042], [10.279, 6.094, 5.352], [7.656, 1.917, 5.116], [3.946, 6.816, 10.636], [3.035, 8.169, 14.136], [8.708, 2.204, 11.71], [3.309, 2.508, 10.13], [0.621, 7.326, 5.976], [3.694, 5.743, 9.424], [5.136, 2.498, 12.16], [5.219, 9.642, 9.892], [6.69, 9.418, 10.569], [2.228, 7.192, 5.765], [9.797, 9.031, 12.82], [4.264, 2.882, 5.926], [7.805, 0.562, 5.98], [8.265, 0.832, 7.525], [10.006, 1.273, 11.254], [5.949, 2.343, 9.618], [6.255, 4.889, 9.123], [6.435, 10.212, 5.976], [4.238, 3.925, 7.184], [2.008, 7.331, 13.2], [4.31, 6.599, 7.064], [2.818, 6.955, 11.767], [3.308, 7.849, 6.774], [1.95, 3.104, 10.83], [1.023, 8.249, 8.665], [9.812, 0.944, 9.68], [7.058, 3.302, 5.663], [8.011, 8.482, 10.311], [1.489, 6.055, 14.014], [5.545, 3.432, 5.047], [0.199, 7.421, 7.56], [10.003, 4.408, 11.883], [9.713, 7.244, 21.268], [4.527, 5.59, 19.195], [4.175, 3.742, 23.432], [0.293, 3.744, 24.907], [5.793, 8.948, 20.832], [3.156, 7.246, 19.477], [5.591, 5.497, 22.95], [3.061, 5.492, 23.144], [2.735, 0.24, 24.955], [6.956, 3.704, 20.896], [6.839, 1.991, 24.533], [0.607, 5.437, 20.816], [8.312, 5.492, 23.145], [6.84, 8.99, 24.533], [9.675, 1.946, 19.265], [4.439, 0.242, 21.228], [3.552, 3.734, 17.393], [7.984, 7.24, 24.956], [5.544, 3.745, 24.905], [5.588, 1.994, 22.947], [3.21, 3.792, 19.53], [1.59, 8.989, 24.534], [2.81, 7.244, 17.345], [9.688, 3.709, 21.244], [1.59, 5.49, 24.535], [4.176, 7.242, 23.434], [2.205, 2.712, 14.545], [6.97, 7.252, 21.089], [1.59, 1.991, 24.533], [0.294, 0.244, 24.906], [4.451, 3.774, 21.225], [9.427, 3.742, 23.433], [9.426, 7.243, 23.433], [0.293, 7.246, 24.909], [0.339, 1.995, 22.949], [6.994, 0.169, 21.128], [1.723, 0.281, 20.909], [8.491, 7.142, 19.625], [5.841, 5.521, 20.783], [3.062, 8.991, 23.145], [7.246, 5.57, 19.267], [8.358, 3.751, 19.402], [7.985, 0.24, 24.955], [1.715, 7.279, 20.962], [8.428, 0.223, 19.699], [10.432, 3.544, 15.402], [2.734, 7.238, 24.957], [3.061, 1.993, 23.144], [4.429, 7.239, 21.245], [8.311, 8.992, 23.145], [3.219, 0.244, 19.405], [2.736, 3.741, 24.958], [8.845, 7.454, 17.512], [9.425, 0.242, 23.432], [4.551, 1.986, 19.287], [5.839, 1.941, 20.853], [5.889, 9.249, 14.093], [4.175, 0.242, 23.432], [5.543, 0.246, 24.905], [0.341, 5.496, 22.95], [8.312, 1.993, 23.143], [5.543, 7.245, 24.908], [0.644, 9.035, 20.841], [0.34, 8.995, 22.949], [1.736, 3.71, 21.053], [9.806, 9.08, 19.31], [6.84, 5.49, 24.534], [5.59, 8.995, 22.95], [4.47, 8.989, 19.273], [7.147, 1.78, 19.228], [7.986, 3.74, 24.957], [0.572, 2.039, 20.776], [7.696, 3.527, 17.437], [9.744, 5.426, 19.318], [2.431, 3.962, 12.096], [4.999, 1.504, 14.884], [8.949, 0.301, 15.621], [6.116, 6.711, 13.948], [2.006, 5.453, 19.279], [9.055, 9.19, 14.259], [4.018, 3.202, 13.832], [3.389, 0.445, 17.34], [0.848, 4.161, 13.583], [7.264, 10.39, 16.843], [5.807, 2.028, 17.138], [7.418, 4.772, 11.543], [1.602, 2.163, 16.664], [0.258, 0.029, 16.512], [1.968, 2.093, 19.125], [7.033, 8.352, 17.169], [7.89, 1.9, 14.869], [7.687, 5.521, 14.648], [4.147, 9.44, 15.587], [9.686, 0.256, 21.298], [3.994, 5.67, 16.667], [5.473, 7.39, 16.272], [0.522, 8.351, 17.254], [4.635, 4.98, 14.765], [6.548, 0.716, 13.307], [7.235, 8.936, 19.242], [8.448, 3.908, 15.549], [1.909, 9.013, 19.101]]}, "structure_after_r2SCAN": {"cell_angstrom": [10.5, 10.5, 30.0], "elements": "O Si Si O O Si Si O O Si O O Si O O O O O Si O O O O O O O O O Si O O Si O O O Si Si O O O Si O O O Si O O Si O O Si Si Si O Si O O O O Si O O Si Si Si O Si Si O O O O O O Hf O Hf Hf O O O O Hf Hf O Hf O O O O O O Hf Hf O O Hf Hf O O Hf O O Hf Hf O O O O Hf Hf O O Hf O O Hf O O O O O Hf O O Hf O Hf O Hf O O O O Hf O O O Hf O O O O Hf O O O O In La O O In O In O La O La O O In O O La O In O La O La O In O", "tags": "011101000001011010001111010101010000000011110111101000111001010111011001112211222121221112221211221122122221111211211122121212111222221211221121111111111111111111111111111111", "positions_angstrom": [[0.079, 10.281, 7.394], [8.784, 3.77, 11.1], [6.689, 5.679, 10.375], [1.086, 3.685, 9.543], [1.404, 2.57, 7.19], [6.911, 3.337, 8.816], [5.028, 10.358, 6.758], [2.867, 2.865, 5.08], [10.083, 4.404, 7.414], [9.795, 4.608, 5.802], [2.537, 8.238, 8.162], [8.388, 3.461, 9.496], [1.362, 2.436, 5.569], [8.648, 8.349, 11.702], [4.648, 0.338, 10.766], [9.0, 10.304, 5.235], [7.537, 6.946, 9.823], [5.268, 10.115, 8.338], [1.043, 3.939, 7.99], [8.203, 4.44, 5.451], [8.667, 9.167, 8.96], [5.43, 6.241, 11.259], [1.064, 1.896, 11.38], [0.585, 8.762, 10.006], [4.459, 1.349, 6.455], [9.995, 0.01, 12.227], [0.972, 0.906, 5.178], [4.359, 8.242, 10.025], [0.024, 10.211, 5.757], [0.617, 8.082, 12.601], [4.045, 9.175, 6.225], [4.766, 1.965, 10.51], [6.815, 3.069, 7.234], [0.403, 8.743, 5.235], [2.076, 5.134, 7.595], [9.358, 0.05, 8.446], [3.682, 5.298, 7.817], [0.218, 3.483, 5.042], [10.279, 6.094, 5.352], [7.656, 1.917, 5.116], [3.985, 6.769, 10.628], [2.738, 8.323, 14.117], [8.808, 2.2, 11.658], [3.324, 2.413, 9.941], [0.621, 7.326, 5.976], [3.703, 5.714, 9.414], [5.272, 2.593, 11.879], [5.18, 9.605, 9.869], [6.651, 9.361, 10.526], [2.228, 7.192, 5.765], [9.799, 8.964, 12.73], [4.264, 2.882, 5.926], [7.805, 0.562, 5.98], [8.265, 0.832, 7.525], [10.095, 1.254, 11.234], [5.973, 2.179, 9.439], [6.232, 4.802, 9.102], [6.435, 10.212, 5.976], [4.238, 3.925, 7.184], [1.97, 7.31, 13.122], [4.31, 6.599, 7.064], [2.904, 6.941, 11.778], [3.308, 7.849, 6.774], [2.025, 3.054, 10.712], [1.024, 8.256, 8.658], [9.859, 0.929, 9.663], [7.058, 3.302, 5.663], [7.976, 8.449, 10.236], [1.48, 6.022, 13.934], [5.545, 3.432, 5.047], [0.199, 7.421, 7.56], [10.101, 4.414, 11.67], [10.002, 7.067, 20.528], [4.89, 5.388, 18.577], [4.477, 3.55, 22.726], [0.596, 3.553, 24.201], [6.149, 8.749, 20.099], [3.451, 7.062, 18.883], [5.893, 5.305, 22.244], [3.363, 5.3, 22.438], [3.037, 0.049, 24.249], [7.277, 3.551, 20.302], [7.141, 1.799, 23.827], [0.908, 5.259, 20.117], [8.614, 5.3, 22.439], [7.142, 8.798, 23.827], [10.046, 1.787, 18.481], [4.767, 0.012, 20.573], [4.083, 3.479, 16.842], [8.286, 7.048, 24.251], [5.846, 3.553, 24.199], [5.89, 1.803, 22.241], [3.54, 3.578, 18.955], [1.892, 8.798, 23.828], [3.344, 6.97, 16.74], [9.982, 3.506, 20.539], [1.892, 5.299, 23.829], [4.479, 7.05, 22.728], [2.455, 3.1, 14.332], [7.305, 7.093, 20.394], [1.892, 1.799, 23.827], [0.596, 0.053, 24.2], [4.768, 3.607, 20.573], [9.729, 3.55, 22.727], [9.728, 7.052, 22.727], [0.595, 7.054, 24.203], [0.641, 1.804, 22.243], [7.309, -0.057, 20.316], [2.022, 0.068, 20.267], [8.795, 6.97, 18.859], [6.211, 5.347, 20.147], [3.364, 8.799, 22.439], [7.585, 5.375, 18.622], [8.671, 3.579, 18.787], [8.287, 0.049, 24.249], [1.997, 7.093, 20.307], [8.733, 0.047, 18.819], [10.412, 2.778, 14.768], [3.037, 7.047, 24.251], [3.363, 1.802, 22.438], [4.743, 7.061, 20.549], [8.614, 8.8, 22.439], [3.541, 0.044, 18.876], [3.038, 3.549, 24.252], [9.267, 7.24, 16.758], [9.728, 0.051, 22.726], [4.88, 1.766, 18.722], [6.217, 1.749, 20.212], [6.3, 9.066, 14.289], [4.477, 0.051, 22.726], [5.845, 0.054, 24.2], [0.643, 5.304, 22.244], [8.614, 1.801, 22.437], [5.845, 7.053, 24.202], [0.895, 8.847, 20.123], [0.642, 8.803, 22.243], [2.019, 3.513, 20.388], [10.123, 8.896, 18.548], [7.142, 5.299, 23.828], [5.892, 8.803, 22.244], [4.782, 8.809, 18.549], [7.513, 1.722, 18.63], [8.288, 3.549, 24.251], [0.84, 1.824, 20.083], [7.85, 3.453, 16.841], [10.089, 5.236, 18.596], [2.541, 4.019, 11.848], [5.008, 1.457, 14.443], [9.54, 0.748, 15.072], [6.782, 6.591, 13.678], [2.37, 5.257, 18.637], [9.187, 9.123, 14.216], [4.288, 3.296, 13.574], [3.774, 0.272, 16.81], [0.937, 4.135, 13.336], [8.271, 10.507, 16.649], [6.08, 1.901, 16.599], [7.498, 4.776, 11.455], [2.059, 1.852, 16.166], [0.802, -0.107, 15.748], [2.329, 1.88, 18.528], [7.734, 8.527, 16.212], [7.775, 1.806, 14.456], [8.517, 5.46, 14.089], [4.353, 8.846, 15.702], [9.986, 0.078, 20.541], [4.772, 5.433, 16.381], [6.164, 7.072, 15.953], [0.83, 8.184, 16.424], [5.286, 4.895, 14.377], [6.495, 0.528, 13.081], [7.524, 8.69, 18.437], [8.622, 3.748, 15.025], [2.237, 8.794, 18.416]]}, "run_times": ["melt and quench of 2 cells with the learned potential PET-MAD, 64 runs (174 atoms): 2,218 to 4,965 s each on 4 vCPUs (AMD EPYC, Intel Xeon).", "r²SCAN relaxation, 128 runs (174 atoms): 149 to 1,180 s each on 16 vCPUs (AMD EPYC, Intel Xeon).", "HSE06 single point, 4 runs (174 atoms): 470 to 795 s each on 16 vCPUs (AMD EPYC, Intel Xeon)."]}